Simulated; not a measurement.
{"formula": "AgInTe0.5S1.5", "space_group": "I-42d", "property": "random alloy", "of": {"alloy": "AgIn(Te1-xSx)2", "x": 0.75}, "method": {"name": "r²SCAN+rVV10 on a special quasirandom cell of 80 atoms, at 0 K and without the entropy of mixing; the gap is HSE06's without spin–orbit coupling, self-consistent on one k-point, plus what a dense mesh adds in the end members, and with degenerate band edges averaged", "program": "The DFT code, and icet 4.0 for the arrangement", "known_error": "In our tests on 14 alloys of tetrahedral semiconductors, the gap (with spin–orbit coupling, where that was calculated) was on average 0.2 eV narrower than the measured one (mostly at low temperature); outside the nitrides the bowing was on average 0.1 eV off, and usually too small; and six alloys' interaction parameters lay on average 0.03 eV from those fitted to phase diagrams, usually above."}, "notes": ["The distances are means over each shared site's 4 nearest atoms.", "The formation energy is relative to fcc Ag, fcc In, orthorhombic S₈ and trigonal Te."], "structure": {"cell": {"a": 6.009, "c": 11.608}, "sites": [["Ag", "4a", 0, 0, 0], ["In", "4b", 0, 0, 0.5], [{"Te": 0.25, "S": 0.75}, "8d", 0.2557, 0.25, 0.125]], "relaxed_in": "r²SCAN+rVV10", "starting_structure": "one between the relaxed AgInTe2 and AgInS2, both begun in the structure of AgInTe2, which is a measured one from the Crystallography Open Database"}, "values": {"band_gap_eV": 1.23, "band_gap_with_spin_orbit_eV": 1.18, "gap_type": "direct", "valence_top_at": "Γ", "conduction_bottom_at": "Γ", "bowing_at_this_x_eV": 0.66, "end_members_gaps_in_this_structure_eV": {"AgInTe2": 0.99, "AgInS2": 1.48}, "mixing_energy_meV_per_atom": 17.2, "interaction_parameter_eV_per_shared_site": 0.184, "formation_energy_eV_per_atom": -0.479, "density_g_per_cm3": 5.3, "volume_Å3_per_atom": 26.19, "volume_above_vegards_law_percent": -0.6, "mean_nearest_neighbour_distances_Å": {"Ag–Te": 2.79, "Ag–S": 2.55, "In–Te": 2.76, "In–S": 2.49}}, "ground_state": {"method": "r²SCAN+rVV10", "program": "dft", "energy_above_hull_meV_per_atom": 43}, "notes_on_the_results": {"notes": ["The gap with spin–orbit coupling is HSE06's, less the 0.05 eV that the coupling takes from r²SCAN+rVV10's gap in this cell.", "Among measured and predicted phases the hull is of AgIn5S8 (F-43m), Ag2Te (P2_1/c) and AgInTe2 (I-42d), and lies 26 meV per atom below the end members in this structure, from which the mixing energy is taken.", "The structure is the supercell's average, in AgInTe2's symmetry, and the atoms lie up to 0.66 Å from its sites. A learned potential took the relaxation's first steps, and DFT finished it."]}, "run_times": {"this_property": ["r²SCAN+rVV10 single point, 4 runs (8 atoms): from 6 s (32 k-points, spin-polarised) to 13 s (128 k-points) on 4 vCPUs, summing to 37 s.", "r²SCAN+rVV10 relaxation (8 atoms, 75 k-points, 4 steps): 10 s on 4 vCPUs (AMD EPYC 9R45).", "r²SCAN+rVV10 single point with band energies, 2 runs (8 atoms, 5×5×5 k-mesh): 11 s (bands at 3 k-points) and 65 s (bands at 61 k-points) on 4 vCPUs.", "r²SCAN+rVV10+SOC single point with band energies, 2 runs (8 atoms, 75 k-points): 10 s (bands at 9 k-points) and 49 s (with a search for the band edges over many further k-points) on 16 vCPUs.", "The learned potential PET-MAD, first guess at the structure, which DFT may not use (8 atoms): 15 s on 4 vCPUs (AMD EPYC).", "r²SCAN+rVV10 single point, 5 runs (8 atoms): from 9 s (200 k-points) to 16 s (80 k-points) on 4 vCPUs (AMD EPYC), summing to 62 s.", "r²SCAN+rVV10 relaxation (8 atoms, 5×5×5 k-mesh, 5 steps): 13 s on 4 vCPUs (AMD EPYC).", "r²SCAN+rVV10 relaxation (80 atoms, 2×2×2 k-mesh, 5 steps): 81 s on 16 vCPUs (AMD EPYC).", "r²SCAN+rVV10 single point with band energies, 4 runs (8 atoms): from 7 s (10 k-points, bands at 1 k-point) to 18 s (147 k-points, bands at 70 k-points) on 4 vCPUs (AMD EPYC), summing to 41 s.", "r²SCAN+rVV10 single point with band energies (80 atoms, 1 k-point, bands at 1 k-point): 16 s on 16 vCPUs (AMD EPYC).", "The learned potential PET-MAD, relaxations of the shaken end members, with the choice of their supercell (80 atoms): 52 s on 4 vCPUs (AMD EPYC).", "HSE06 single point with band energies, 4 runs (8 atoms, bands at 1 k-point): from 12 s to 19 s (both of those: 75 k-points) on 16 vCPUs (AMD EPYC), summing to 59 s.", "icet and the learned potential PET-MAD, search for a special quasirandom structure, and its relaxation to start DFT from (80 atoms): 49 s on 4 vCPUs (AMD EPYC).", "r²SCAN+rVV10+SOC single point with band energies, 2 runs (8 atoms, 10 k-points, bands at 1 k-point): 11 to 20 s each on 4 vCPUs (AMD EPYC).", "r²SCAN+rVV10+SOC single point with band energies (80 atoms, 1 k-point, bands at 1 k-point): 64 s on 16 vCPUs (AMD EPYC).", "HSE06 single point with unfolded bands (80 atoms, 1 k-point, bands at 1 k-point): 28 min on 16 vCPUs (AMD EPYC).", "Together these used 9.2 vCPU-hours.", "Of these, the runs added for a random alloy's supercell (methods run: r²SCAN+rVV10, a learned potential, HSE06, r²SCAN+rVV10+SOC) used 8.9 vCPU-hours.", "A calculation may also rest on runs that weren't added for it.", "Its runs, timed or not, include those on its pure end members."]}}